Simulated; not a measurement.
{"formula": "ErTmAg2S4", "space_group": "P2/m", "property": "effective masses", "method": {"name": "r²SCAN+rVV10 without spin–orbit coupling or phonons, as the bare bands' conductivity masses, averaged over each edge's carriers at 300 K", "program": "Our DFT code and BoltzTraP2 26.3.1", "known_error": "We have no test with 4f electrons in the core, and in our tests against HSE06 with spin–orbit coupling, r²SCAN's mean masses were 8% off for the electrons of 12 semiconductors and 13% off for the holes of nine, which were mostly too light."}, "notes": ["A carrier's mass is the harmonic mean over directions.", "The distance to the next band is the least at one k-point, among the states within 0.1 eV of the edge.", "Real 4f levels, which are left out, can lie within the gap, and then take the place of a band edge.", "Coordinates of k are in the reciprocal axes of the conventional cell.", "The remaining notes are on the crystal's structure and ground state.", "Er and Tm are calculated as trivalent, with their 4f electrons held in the core, so those moments and levels are left out. Their PAW files are pslibrary's, regenerated with an added f projector that was set by agreement with VASP.", "Tm's empty 4f level may really lie below the conduction band, and narrow the gap.", "r²SCAN+rVV10 puts Cu's and Ag's filled d levels too high, so such a compound's gap is typically 0.6 to 1.1 eV too narrow, and can close."], "caution": "Some of these results are doubtful; see the notes after them.", "values": {"electron_mass_mₑ": 1.1, "electron_masses_by_direction_mₑ": {"along a": 0.83, "along b": 0.83, "normal to the ab plane": 4.1}, "electron_density_of_states_mass_mₑ": 3.1, "effective_density_of_conduction_states_at_300_K_per_cm3": 1.3e+20, "conduction_bottom_at": "zone-boundary point k = (0.5, 0.5, −0.5)", "distance_to_the_next_conduction_band_eV": 0.0, "hole_mass_mₑ": 0.65, "hole_masses_by_direction_mₑ": {"at 7° from the normal to the ab plane": 0.55, "at 7° from a": 0.7, "along b": 0.72}, "hole_density_of_states_mass_mₑ": 4.0, "effective_density_of_valence_states_at_300_K_per_cm3": 2e+20, "valence_top_at": "zone-boundary point k = (0.5, 0, 0)", "distance_to_the_next_valence_band_eV": 0.0}, "structure": {"cell": {"a": 6.819, "b": 3.937, "c": 6.543, "beta": 110.32}, "sites": [["Ag", "1a", 0, 0, 0], ["Ag", "1e", 0.5, 0.5, 0], ["Er", "1f", 0, 0.5, 0.5], ["Tm", "1g", 0.5, 0, 0.5], ["S", "2n", 0.255, -0.5, 0.2617], ["S", "2m", 0.2472, 0, 0.7387]], "relaxed_in": "r²SCAN+rVV10", "starting_structure": "a calculated one from the Alexandria database"}, "ground_state": {"method": "r²SCAN+rVV10", "program": "our DFT code", "energy_above_hull_meV_per_atom": 23, "magnetic_order_without_4f_moments": "none"}, "notes_on_the_results": {"notes": ["HSE06 puts the valence top at zone-boundary point k = (0, 0, 0.5), so the holes' masses may differ from these.", "The remaining notes are on the crystal's structure and ground state.", "The crystal's relaxation moved far from the starting structure."]}, "run_times": {"this_property": ["Our DFT code, r²SCAN+rVV10 single point with band energies (8 atoms, 54 k-points, bands at 100 k-points): 18 s on 4 vCPUs (Intel Xeon).", "Our DFT code, r²SCAN+rVV10 single point with band energies, 4 runs (8 atoms, 54 k-points): from 8 s (bands at 261 k-points) to 16 s (bands at 320 k-points) on 16 vCPUs (Intel Xeon), summing to 46 s.", "BoltzTraP2, band interpolation and Boltzmann transport (8 atoms, 6 bands, 609 irreducible k-points): 10 s on 4 vCPUs (AMD EPYC).", "Together these used 14 vCPU-minutes."]}}